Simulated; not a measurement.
{"formula": "La7Rh4Pd", "space_group": "Cm", "property": "Bader charges", "method": {"name": "r²SCAN, with Bader's analysis of the density", "program": "our DFT code", "known_error": "In our tests on over 100 crystals, our DFT code's and VASP's mean charges of an element differed by 0.01 e in the median, and by about 0.3 e at most, in perchlorates, where our DFT code's match a calculation with all the electrons."}, "notes": ["Sites are numbered by element in the order of the structure's list, and are given only where an element's atoms differ by 0.05 e or more.", "A Bader charge is not an oxidation state: in a salt it's usually smaller, and in an alloy it also counts how the atoms share the space.", "Our own script averages the atoms' charges, and gives any maximum of the density on a bond between two like atoms of a non-metal or metalloid to those atoms.", "Electrons between the atoms, as in an electride, count as an atom's unless the density has a maximum there."], "values": {"mean_charges_e": {"La": 1.23, "Rh": -1.76, "Pd": -1.54}, "charges_of_unlike_sites_e": {"La1": 1.25, "La2": 1.21, "La3": 1.27, "La4": 1.23, "La5": 1.25, "La6": 1.19, "La7": 1.19, "Rh1": -1.83, "Rh2": -1.81, "Rh3": -1.73, "Rh4": -1.67}, "mean_basin_volumes_Å3": {"La": 25.6, "Rh": 31.8, "Pd": 31.7}}, "structure": {"cell": {"a": 13.818, "b": 4.055, "c": 12.481, "beta": 104.77}, "sites": [["La", "2a", 0, 0, 0], ["La", "2a", 0.0795, 0, 0.3025], ["La", "2a", 0.2312, 0, 0.8588], ["La", "2a", 0.388, 0, 0.4087], ["La", "2a", 0.4821, 0, 0.7129], ["La", "2a", 0.6904, 0, 0.5656], ["La", "2a", 0.78, 0, 0.1431], ["Rh", "2a", 0.0428, 0, 0.5466], ["Rh", "2a", 0.43, 0, 0.1694], ["Rh", "2a", 0.6204, 0, 0.9298], ["Rh", "2a", 0.7339, 0, 0.3553], ["Pd", "2a", 0.8521, 0, 0.779]], "relaxed_in": "r²SCAN", "starting_structure": "a calculated one from the Alexandria database"}, "ground_state": {"method": "r²SCAN", "program": "our DFT code", "energy_above_hull_meV_per_atom": 34, "magnetic_order": "none"}, "run_times": {"this_property": ["Our DFT code, r²SCAN single point with Bader charges (12 atoms, 288 k-points): 28 s on 16 vCPUs (AMD EPYC)."]}}